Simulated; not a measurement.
{"fragment": "CH2CN", "formula": "C2H2N", "face": "Ni(111)", "about": "Part of a network of reactions for the thermal atomic layer deposition of Ni on itself. The slab was cut from the crystal at rev-vdW-DF2's lattice (a = 3.497 Å), and is 6.1 Å thick, with its lowest 50% of atoms held. It's a magnet in rev-vdW-DF2, with up to 0.7 μB on an atom, and the learned potentials that proposed its structures take no spin. In rev-vdW-DF2's tests of this slab with Cl, CO and an adatom, a finer k-mesh than the energies' moved an energy of adsorption by up to 0.01 eV (0.8%), a wider cell (where the site was the same) by 0.007 eV (0.4%), and more held layers by 0.01 eV (0.6%), where the percentages are of those energies' mean size. r²SCAN+rVV10 makes the clean slab a stronger magnet than rev-vdW-DF2 does (0.81 μB an atom against 0.65), and can stand apart on it: counted from CH₄ and H₂, it puts a C atom 0.48 eV higher, against at most 0.13 on the pure metals without spin.", "method": "Plane-wave PAW DFT. rev-vdW-DF2 made the structures and vibrations, from starts that learned potentials proposed, and r²SCAN+rVV10, optB88-vdW and RPBE are single points on those structures. optB88-vdW is close kin to rev-vdW-DF2, so their agreement shows little, and RPBE has no dispersion, so it binds large fragments too weakly. A star marks what is adsorbed. Each fragment is alone in its cell on a clean face, where a film that grows is crowded and rough. Energies are electronic, with no zero-point energy unless they say so. The slab is Ni64, with its lowest 32 atoms held, in a cell of 0.85 nm² by 22.5 Å, with a dipole correction. Its k-mesh is 2×2 shifted for structures and 3×3 shifted for energies, which are extrapolated from a Gaussian smearing of 0.2 eV. Each energy had a search for lower electronic states. rev-vdW-DF2's also tested for a magnet, and the other methods have spin only where it found one. Free molecules and solids were relaxed in rev-vdW-DF2 too, in cells and meshes of their own, and each method has one cutoff for them and the slab. Atoms count as bonded within 1.22 times the sum of their covalent radii plus 0.1 Å, and hollows of different stacking aren't told apart. Wavenumbers are with the slab held still, so by the reduced mass the stretch of a bond to one of its atoms is too low, by up to about half where that atom is much the lighter.", "search": "The learned potential PET-MAD relaxed 112 starts, which were made by docking it at random sites. It then tried 64 changes to the lowest. Another learned potential relaxed 144 more starts. DFT relaxed 4 of the proposed structures.", "known_errors": ["Against 9 binding energies of H, O and small molecules on Ru, Rh and Ir, derived from measurements, the mean absolute error was 0.33 eV (29% of the mean size) in rev-vdW-DF2, 0.49 (43%) in r²SCAN+rVV10, 0.33 (29%) in optB88-vdW and 0.29 (25%) in RPBE. In rev-vdW-DF2, all of them were too strong. RPBE's error is mostly that of NH₃ and two alkanes, which it binds too weakly or not at all. In rev-vdW-DF2, 7 differences between them of over 0.2 eV (0.61 on average) were 25% off, and 100% had the right sign. So rev-vdW-DF2 missed our pass mark (0.2 eV and 25%, with differences under 50% off and 85% right in sign). Trends between faces are barely tested. No measured case had a halogen, a precursor or a large ligand, or was on Mo or a compound.", "A random 75 early fragments were searched again, about three times as hard and from another seed. In rev-vdW-DF2 that found a state over 0.1 eV lower (3% of a mean formation energy) in 6 of them, by at most 0.8 eV. The larger ones among them had had about 50 to 65 starts on PET-MAD, where later ones have 112."], "first_starts_that_became_something_else_on_PET-MAD": {"CH2NC*": 1}, "formation_energy_eV": {"reaction": "2 CH4(g) + NH3(g) → CH2CN* + 4.5 H2(g)", "rev-vdW-DF2": 2.72, "r²SCAN+rVV10": 2.98, "optB88-vdW": 2.74, "RPBE": 3.87, "range": "1.15 eV, 37% of their mean size (0.26 eV without RPBE)", "signs": "agree"}, "in_rev-vdW-DF2": {"bonded": "C to 1 Ni; C to 3 Ni; N to 3 Ni", "bonds_to_the_slab_Å": {"C1–Ni(s)": [2.01], "C4–Ni(s)": [2.02, 2.06, 2.08], "N5–Ni(s)": [1.9, 2.0, 2.02]}, "own_bonds_Å": {"C1–H2": 1.09, "C1–H3": 1.09, "C1–C4": 1.42, "C4–N5": 1.29}, "bader_charge_e": -0.68, "bader_charges_e": {"C1": -0.06, "H2": 0.07, "H3": 0.07, "C4": 0.32, "N5": -1.08}, "work_function_eV": {"clean": 5.33, "with_it": 4.9}, "d_band_centre_of_the_bonded_atoms_when_clean_eV": -1.46, "moment_of_the_cell_μB": {"clean": 41.45, "with_it": 40.16}, "largest_move_of_a_slab_atom_Å": 0.17, "wavenumbers_cm-1": "75 153 195 269 311 367 466 601 822 913 961 1374 1580 2997 3078", "poses_and_their_eV_above_it_on_the_structures_mesh": [["C to 1 Ni; C to 3 Ni; N to 3 Ni", 0.0], ["C to 1 Ni; C to 3 Ni; N to 3 Ni", 0.03]], "structure_Å": "C1 0.00 0.00 2.14; H2 -0.17 -0.97 2.63; H3 0.71 0.66 2.65; C4 -1.10 0.60 1.48; N5 -2.18 1.28 1.35; Ni(s) 0.32 -0.17 0.17; Ni(s) -2.21 -0.25 0.03; Ni(s) -0.89 2.04 0.02; Ni(s) -3.44 1.99 0.11"}, "run_times": ["a search for a fragment's poses with the learned potential PET-MAD (69 atoms): 385 s on 16 vCPUs (Intel Xeon).", "relaxations with a learned potential, and not DFT (69 atoms): 25 s on one shared H100.", "rev-vdW-DF2 relaxation of a slab, 5 runs (64 to 69 atoms): 78 to 905 s each on 16 vCPUs (AMD EPYC, Intel Xeon).", "rev-vdW-DF2 single point on a slab, with a search for lower electronic states, 3 runs (64 to 69 atoms): 145 to 168 s each on 16 vCPUs (AMD EPYC, Intel Xeon).", "r²SCAN+rVV10 single point on a slab, with a search for lower electronic states, 2 runs (64 to 69 atoms): 550 to 1,009 s each on 16 vCPUs (AMD EPYC, Intel Xeon).", "optB88-vdW single point on a slab, with a search for lower electronic states, 2 runs (64 to 69 atoms): 158 to 566 s each on 16 vCPUs (AMD EPYC, Intel Xeon).", "RPBE single point on a slab, with a search for lower electronic states, 2 runs (64 to 69 atoms): 142 to 316 s each on 16 vCPUs (AMD EPYC, Intel Xeon).", "rev-vdW-DF2 force constants of an adsorbate by finite differences in the DFT code (69 atoms): 598 s on 16 vCPUs (AMD EPYC)."]}